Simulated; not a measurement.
{"formula": "RbCuZrSe3", "space_group": "Cmcm", "property": "the band gap in LAK, TASK, mTASK or HLE17, semilocal stand-ins for a hybrid", "method": {"name": "a meta-GGA made for gaps, starting from the crystal as relaxed in r²SCAN+rVV10", "program": "VASP 6.6.1", "settings": {"functional": "LAK"}, "run_in": "LAK", "in_general": "Each meta-GGA is self-consistent on the ground state's structure and magnetic order, without spin–orbit coupling. Against measured gaps, our mean signed errors for s–p semiconductors and for insulators over 4.5 eV were: TASK +0.1 and −0.5 eV, mTASK +0.4 and +0.5, LAK −0.2 and −2.4, HLE17 −0.3 and −1.7, and r²SCAN −0.6 and −2.5. All were low for oxides with empty d shells, and TASK averaged −0.7 in oxides and fluorides. VASP gives the levels, and our own scripts find the band edges. Any check in GPAW calls Libxc through a wrapper of our own for LAK and HLE17, and makes some of its PAW files afresh."}, "values": {"band_gap_in_LAK_in_eV": 0.57, "excess_of_the_least_direct_gap_over_the_band_gap_in_LAK_in_eV": 0}, "structure": {"cell": {"a": 3.891, "b": 15.067, "c": 10.187}, "sites": [["Rb", "4c", 0, 0.2543, 0.25], ["Cu", "4c", 0, 0.5346, 0.25], ["Zr", "4a", 0, 0, 0], ["Se", "4c", 0, 0.9374, 0.25], ["Se", "8f", 0, 0.3791, 0.5518]], "relaxed_in": "r²SCAN+rVV10", "starting_structure": "a calculated one from the Alexandria database"}, "notes_on_the_results": {"notes": ["Band gap in LAK, by VASP, on the structure that r²SCAN+rVV10 gave: 0.57 eV, direct, at Γ.", "Band gap in r²SCAN+rVV10 itself, by our DFT code in the ground state: 0.48 eV, direct, at Γ."]}, "run_times": {"this_calculation": ["VASP, LAK ground state and band-edge search (12 atoms, 81 k-points): 8.2 min on 16 vCPUs (AMD EPYC)."]}}